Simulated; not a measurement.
{"formula": "CuZn2Ga8", "space_group": "P4/mmm", "property": "optical response and colour of a metal", "method": {"name": "r²SCAN", "program": "dft", "known_error": "In our tests on 21 metals, its reflectance near 633 nm missed the measured one by 4 percentage points in the median, but by 19 to 28 in copper, TiN and AuAl₂, and in an earlier test by 38 in VN."}, "notes": ["The spectrum is that of independent particles, without local fields or spin–orbit coupling. The free electrons' damping isn't calculated, but taken as 0.1 eV. The transitions between bands are smeared by 0.1 eV, and their lifetimes, which would smooth peaks and dips, are left out.", "A reflectance is a flat surface's at normal incidence, and the colour is that of its mirror reflection in daylight. They and ε are means over polarisations. The film is free-standing and has that mean ε, and the sunlight is AM1.5G. The sphere is far smaller than the wavelength, and a value for a range is a mean over photon energy.", "The lowest plasmon is taken as the first energy at which ε₁ rises through zero with an ε₂ under 2, or under 5 if that zero is sharp. The strongest peak of energy loss can lie far higher. Over 8 eV ε₁ often grazes zero, so the plasmon can be many eV wide, and another zero could have counted. Its energy hasn't been tested against measurement."], "structure": {"cell": {"a": 3.999, "c": 11.465}, "sites": [["Cu", "1a", 0, 0, 0], ["Zn", "2g", 0, 0, 0.3244], ["Ga", "2e", 0, 0.5, 0.5], ["Ga", "2h", 0.5, 0.5, 0.3081], ["Ga", "4i", 0, 0.5, 0.1342]], "relaxed_in": "r²SCAN", "starting_structure": "a calculated one from the Alexandria database"}, "values": {"unscreened_plasma_energy_of_free_electrons_eV": 9.39, "least_unscreened_plasma_energy_over_polarisations_eV": 8.6, "polarisation_of_plasmon_and_onset": "across c", "lowest_plasmon_eV": 13.97, "interband_onset_eV": null, "reflectance_percent": {"450 nm": 89, "550 nm": 88, "633 nm": 87, "650 nm": 87}, "permittivity_at_633_nm": {"ε1": -48, "ε2": 28}, "interband_ε2": {"0.5 eV": 199, "0.75 eV": 108, "1 eV": 85, "1.25 eV": 56, "1.5 eV": 41, "2 eV": 26, "3 eV": 6.9, "5 eV": 1.9}, "plasmonic_quality_−ε1/ε2_at_633_nm": 1.7, "colour_CIELAB": {"L*": 95, "a*": 0, "b*": -1, "C*": 1}, "sunlight_absorbed_by_an_opaque_piece_percent": 11, "daylight_through_a_10_nm_film_percent": 9, "width_of_hyperbolic_range_eV": 0.0, "absorption_of_a_small_sphere_in_water_um2_per_um3": {"400 to 700 nm": 3.2, "700 to 1350 nm": 0.98}, "mean_interband_ε2_from_800_to_2500_nm": 89}, "ground_state": {"method": "r²SCAN", "program": "dft", "energy_above_hull_meV_per_atom": 123, "magnetic_order": "none"}, "notes_on_the_results": {"notes": ["The free electrons' plasma energy is 9.39 eV (9.8 across c and 8.6 along c). The plasmon is given for light polarised across c, where the crystal conducts best. With the transitions between bands, the lowest plasmon lies at 13.97 eV, where that polarisation's ε₁ rises through zero and ε₂, with the free electrons' part, is 0.25.", "For light polarised across c, the ε₂ of the transitions between bands is already over 1 at 0.3 eV, the lowest energy that is looked at, so no onset is given. A clear window, in which it stays under 1 just above the plasmon, is looked for only where the plasmon lies under 5 eV.", "At 633 nm, depending on the polarisation, it reflects 86% across c and 89% along c, a contrast of 2 points by the unrounded values.", "The absorption of a small sphere of it in water has no strong, clear peak between 0.5 and 5 eV, but rises to 48 μm² per μm³ by 5 eV. The sphere's plasmon needs ε₁ near −3.5 and a small ε₂."]}, "run_times": {"this_property": ["r²SCAN single point with independent-particle optics (11 atoms, 324 k-points, 162-point k-mesh for the optics, 133 bands, k·p interpolation between the k-points): 2.1 min on 4 vCPUs (AMD EPYC)."]}}